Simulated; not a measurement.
{"step": "Ta(CH3)3Cl2* → Ta(CH2)(CH3)2Cl2* + H*", "covered_by": "Ta*, 27 in the cell, or 17.7 a nm²", "face": "TaSi₂(10-12)", "about": "Part of a network of reactions for the thermal atomic layer deposition of TaSi2 on itself. The slab was cut from the crystal at rev-vdW-DF2's lattice (a = 4.800, c = 6.586 Å), and is 7.6 Å thick, with its lowest 52% of atoms held and Si outermost. In rev-vdW-DF2 it had the lowest surface energy of 24 endings of 6 low-index faces that aren't polar, each in its smallest cell, at chemical potentials midway between those of the film's equilibria with its two neighbouring solids. In rev-vdW-DF2's tests of this slab with Cl, CO and an adatom, a finer k-mesh than the energies' moved an energy of adsorption by up to 0.009 eV (0.6%), a wider cell (where the site was the same) by 0.01 eV (0.7%), and more held layers by 0.06 eV (3.8%), where the percentages are of those energies' mean size.", "method": "Plane-wave PAW DFT in our DFT code. rev-vdW-DF2 made the structures and vibrations, from starts that learned potentials proposed, and r²SCAN+rVV10, optB88-vdW and RPBE are single points on those structures. optB88-vdW is close kin to rev-vdW-DF2, so their agreement shows little. RPBE has no dispersion, so it binds large fragments too weakly, to the slab and to each other. A star marks what is adsorbed. Energies are electronic, with no zero-point energy unless they say so. PET-MAD ran with D3 dispersion. The slab is Ta27Si60, with its lowest 45 atoms held, in a cell of 1.53 nm² by 27.5 Å, with a dipole correction. Its k-mesh is 2×2 shifted for structures and 3×3 shifted for energies, which are extrapolated from a Gaussian smearing of 0.2 eV. Each energy had a search for lower electronic states. rev-vdW-DF2's also tested for a magnet, and the other methods have spin only where it found one. In a bond or a structure the slab's atoms are marked (s) and the layer's (l), and z is from the slab's highest atom under the layer alone. Atoms count as bonded within 1.22 times the sum of their covalent radii plus 0.1 Å, and hollows of different stacking aren't told apart. Wavenumbers are with the slab held still, so by the reduced mass the stretch of a bond to one of its atoms is too low, by up to about half where that atom is much the lighter. The layer is held still too, so the stretch of a heavy atom's bond to one of its light atoms can be several times too low. The layer serves as the surface. Its atoms stay near their places in the lowest arrangement found in which all touch the slab, and none of the slab's moves by over about 1.8 Å. Each energy is taken against that layer alone. Whatever the equation names is added to the whole layer. Whether such a layer would form, or last at a process's temperature, isn't tested here. Each reactant and product is at its lowest found, in a cell of its own with the whole layer.", "the_layer_alone_in_rev-vdW-DF2": {"copies_by_their_bonds": {"Ta to 1 Si": 9, "Ta to 3 Si and 1 Ta": 4, "Ta to 3 Si and 2 Ta": 3, "Ta to 2 Si and 1 Ta": 3, "Ta to 4 Si and 3 Ta": 3, "Ta to 5 Si and 2 Ta": 3, "Ta to 2 Si": 2}, "contacts_of_bonding_length_between_copies": {"Ta–Ta": 88}, "it_rebuilds_the_face": "It moves atoms of the slab by up to about 1.7 Å."}, "search": "The learned potential PET-MAD began 18 scans and 40 guesses with the bonds half made, and refined the lowest. DFT tried 3 of its lowest paths, and a lower one may exist. Moves between sites are taken to be faster than the step.", "known_errors": ["Against 15 barriers of small molecules on Ru, Rh, Ir and NiAl, derived from measurements (three are those of functionals that match molecular beams, one of them RPBE), the mean absolute error was 0.41 eV (46% of the mean size) in rev-vdW-DF2, 0.50 (55%) in r²SCAN+rVV10, 0.35 (39%) in optB88-vdW and 0.16 (18%) in RPBE. On average rev-vdW-DF2 put the 7 from the gas 0.56 eV (77%) too low, the 5 splittings on the surface 0.29 eV (31%) too low and the 3 recombinations 0.28 eV (22%) too high. In rev-vdW-DF2, 29 differences between them of over 0.2 eV (0.87 on average) were 58% off, and 86% had the right sign. So rev-vdW-DF2 missed our pass mark (0.2 eV and 25%, with differences under 50% off and 85% right in sign). RPBE met it. Trends between faces are barely tested. No measured case had a halogen, a precursor or a large ligand, or was on Mo or a silicide.", "In all 26 whole reactions that were checked against tabulated enthalpies (of metal halides, carbonyls and RuO₄), all four methods put the way from the gaseous precursor to the film too far uphill, by a mean 1.6 to 1.9 eV a molecule (47% to 57% of the mean size). Their spread doesn't show this error, and how it's shared among the steps is unknown.", "That check is of clean faces. Among spectators only two values were checked, water's binding among O on Ru and CO's barrier to burning among O on Rh (with 0.44 of a layer, against the measured 0.5), and the mean absolute error was 0.18 eV (20% of the mean size) in rev-vdW-DF2, 0.33 (37%) in r²SCAN+rVV10, 0.18 (21%) in optB88-vdW and 0.27 (30%) in RPBE. These are too few for a pass.", "A lower arrangement may exist. A fragment that is no step's reactant has seldom had such a start.", "Of 161 random states and tops on covered faces, a search twice as long from another seed found one lower by over 0.1 eV for 29 (18%), by 1.12 eV at most, and only a higher one for 25. It found one for 1 of the 2 that had none.", "In 14 random cases with no spin in the narrower cells, VASP's r²SCAN+rVV10 gave the saddles' heights over their two ends within 0.008 eV of this program's on average (1.0% of their mean size), and 0.04 eV at worst."], "outcome": "The top is a saddle that was converged on DFT's forces, with a negative curvature along its mode. DFT relaxations from its two sides gave the structures before and after it. Those could stop at 0.05 eV/Å, so either may be a shelf and no true minimum.", "top_above_the_reactants_eV": {"covered": {"rev-vdW-DF2": 0.53, "r²SCAN+rVV10": 0.63, "optB88-vdW": 0.45, "RPBE": 0.4, "range": "0.23 eV, 46% of their mean size (0.18 eV without RPBE)"}, "clean": {"rev-vdW-DF2": 0.52, "r²SCAN+rVV10": 0.57, "optB88-vdW": 0.53, "RPBE": 0.55}}, "top_above_the_free_molecule_eV": {"covered": {"rev-vdW-DF2": -4.65, "r²SCAN+rVV10": -5.16, "optB88-vdW": -4.6, "RPBE": -3.05, "range": "2.11 eV, 48% of their mean size (0.56 eV without RPBE)", "signs": "agree"}, "clean": {"rev-vdW-DF2": -0.72, "r²SCAN+rVV10": -0.69, "optB88-vdW": -0.55, "RPBE": 1.43}}, "rise_of_the_top_from_the_clean_face_eV": {"rev-vdW-DF2": -3.92, "r²SCAN+rVV10": -4.47, "optB88-vdW": -4.04, "RPBE": -4.48, "range": "0.56 eV, 13% of their mean size (0.55 eV without RPBE)", "signs": "agree"}, "rates": {"about": "By transition-state theory, at kT/h over the highest in free energy of the top and the two sides, with no tunnelling, diffusion or count of equivalent paths. Where two fragments meet, a constant is per site, and is to be multiplied by both coverages. The adsorbate's atoms vibrate harmonically on a rigid slab, with imaginary modes and those under 50 cm⁻¹ raised to that, which understates the entropy of what is loosely bound. They leave out the layer's own vibrations and the entropy of its arrangements. The products apart have no energy here, so no rise to them is counted.", "°C": [200, 300, 400], "forward": {"rev-vdW-DF2_zero_point_change_to_the_top_eV": -0.09, "rev-vdW-DF2_prefactor_over_the_top_at_300_°C_per_s": "1.0e+14", "log10_rate_constant_per_s": {"rev-vdW-DF2": [9.2, 10.1, 10.8], "r²SCAN+rVV10": [8.1, 9.2, 10.0], "optB88-vdW": [10.0, 10.8, 11.4], "RPBE": [10.5, 11.2, 11.8], "range": [2.4, 2.0, 1.8], "range_without_RPBE": [1.9, 1.6, 1.4]}}, "from_the_gas": {"about": "Of an ideal gas that is trapped at every collision, and then either leaves or takes this step, on 15 sites a nm².", "collisions_per_site_and_s_at_10_Pa": [4700.0, 4300.0, 3900.0], "log10_chance_per_collision": {"rev-vdW-DF2": [0.0, 0.0, 0.0], "r²SCAN+rVV10": [0.0, 0.0, 0.0], "optB88-vdW": [0.0, 0.0, 0.0], "RPBE": [0.0, 0.0, 0.0], "range": [0.0, 0.0, 0.0], "range_without_RPBE": [0.0, 0.0, 0.0]}}}, "in_rev-vdW-DF2": {"apart": {"Ta(CH3)3Cl2*": "Ta to 5 Ta; C to 2 Ta (×2); H to 1 Ta (×2); Cl to 1 Ta; Cl to 2 Ta", "H*": "H to 2 Ta"}, "along_the_path": {"before": {"eV_against_the_top_on_the_structures_mesh": -0.36, "parting_C2–H3_Å": 1.16, "bonded": "Ta to 5 Ta; C to 1 Ta (×2); H to 1 Ta (×2); Cl to 1 Ta (×2)"}, "top": {"eV_against_the_top_on_the_structures_mesh": 0.0, "parting_C2–H3_Å": 1.6, "bonded": "Ta to 5 Ta; C to 1 Ta (×2); H to 2 Ta; H to 1 Ta; Cl to 1 Ta (×2)"}, "after": {"eV_against_the_top_on_the_structures_mesh": -0.55, "parting_C2–H3_Å": 2.56, "bonded": "Ta to 5 Ta; C to 1 Ta (×2); H to 3 Ta; H to 1 Ta; Cl to 1 Ta (×2)"}}, "at_the_top": {"bonds_to_the_slab_Å": {"Ta1–Ta(l)": [2.81, 2.94, 3.05, 3.3, 3.39], "C2–Ta(l)": [2.22], "H3–Ta(l)": [1.87, 2.2], "C6–Ta(l)": [2.32], "H8–Ta(l)": [2.12], "Cl14–Ta(l)": [2.42], "Cl15–Ta(l)": [2.42]}, "own_bonds_Å": {"Ta1–C2": 2.17, "Ta1–C6": 2.41, "Ta1–C10": 2.28, "Ta1–Cl14": 2.58, "Ta1–Cl15": 2.64}, "bader_charge_e": -1.58, "bader_charges_e": {"Ta1": 1.49, "C2": -0.69, "C6": -0.54, "C10": -0.35, "Cl14": -0.64, "Cl15": -0.64}, "work_function_eV": {"the_layer_alone": 4.36, "with_it": 4.51}, "wavenumbers_cm-1": "892i 59 67 74 89 90 119 146 156 171 178 183 201 211 244 277 291 294 413 427 440 517 543 613 645 657 702 825 967 1140 1260 1279 1289 1398 1399 1430 1592 2612 2809 2925 2967 3005 3013 3019 3022", "structure_Å": "Ta1 0.00 0.00 3.93; C2 1.21 1.77 4.22; H3 2.16 2.55 3.19; H4 2.12 1.58 4.80; H5 0.74 2.69 4.64; C6 -1.91 1.29 4.65; H7 -1.36 2.00 5.29; H8 -2.78 1.91 4.25; H9 -2.42 0.57 5.30; C10 0.18 -0.26 6.19; H11 0.36 -1.32 6.43; H12 -0.74 0.05 6.70; H13 1.01 0.33 6.59; Cl14 2.26 -1.22 4.22; Cl15 -1.58 -2.06 4.40; Ta(l) 2.47 -0.97 1.82; Ta(l) -0.09 -0.41 1.15; Ta(l) 0.58 2.44 2.20; Ta(l) -2.03 1.40 2.33; Ta(l) -2.46 -1.41 2.25; Ta(l) 3.03 3.26 1.31"}}, "doubts": ["Some of these results are doubtful; see the notes after them."], "notes_on_the_results": {"doubts": ["Ta(CH3)3Cl2* moves distant atoms of the slab or the layer by up to 0.42 Å, so its energy may include a change of the face itself.", "On PET-MAD 39 of 112 starts of Ta(CH3)3Cl2* broke up, so it may split as it lands. Its state is only the lowest that stayed whole."]}, "run_times": ["a search for a fragment's layers with the learned potential PET-MAD (117 atoms): 2,686 s on 16 vCPUs (AMD EPYC).", "anneals by molecular dynamics, and relaxations with a learned potential, and not DFT (114 atoms): 105 s on one shared H100.", "relaxations with a learned potential, and not DFT (114 atoms): 2 s on one shared H100.", "rev-vdW-DF2 relaxation of a slab in our DFT code, 5 runs (114 atoms): 230 to 290 s each on 16 vCPUs (AMD EPYC, Intel Xeon).", "rev-vdW-DF2 single point on a slab in our DFT code, with a search for lower electronic states, 2 runs (114 atoms): 65 to 702 s each on 16 vCPUs (AMD EPYC).", "a search for a fragment's poses with the learned potential PET-MAD (129 atoms): 2,103 s on 16 vCPUs (AMD EPYC).", "a search for a step's saddles with the learned potential PET-MAD (129 atoms): 1,357 s on 16 vCPUs (AMD EPYC).", "rev-vdW-DF2 search for a saddle and its ends in our DFT code, with the learned potential PET-MAD choosing the steps (129 atoms): 5,843 s on 16 vCPUs (Intel Xeon).", "a run of our DFT code that needed more memory, 2 runs (114 to 129 atoms): 266 to 498 s each on 16 vCPUs (AMD EPYC).", "rev-vdW-DF2 single point on a slab in our DFT code, with a search for lower electronic states, 2 runs (114 to 129 atoms): 350 to 525 s each on 32 vCPUs (AMD EPYC, Intel Xeon).", "r²SCAN+rVV10 single point on a slab in our DFT code, with a search for lower electronic states, 2 runs (114 to 129 atoms): 780 to 786 s each on 16 vCPUs (Intel Xeon).", "optB88-vdW single point on a slab in our DFT code, with a search for lower electronic states, 2 runs (114 to 129 atoms): 308 to 466 s each on 16 vCPUs (Intel Xeon).", "RPBE single point on a slab in our DFT code, with a search for lower electronic states, 2 runs (114 to 129 atoms): 141 to 189 s each on 16 vCPUs (AMD EPYC).", "rev-vdW-DF2 force constants of an adsorbate by finite differences in our DFT code, 3 runs (129 atoms): 1,131 to 2,695 s each on 16 vCPUs (AMD EPYC, Intel Xeon)."]}